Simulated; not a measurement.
{"formula": "Cs2K(CO3)2", "space_group": "C2/m", "property": "electric field gradients and quadrupole couplings", "method": {"name": "r²SCAN", "program": "dft", "known_error": "In our tests on 74 crystals, none a known magnet or with a U, 83 quadrupole couplings lay typically 10% from the measured ones, but small ones can be far off, and in four salts with nearly degenerate d orbitals Fe's Mössbauer splittings were mostly 1.6 to 3 times too large."}, "notes": ["The gradients are for atoms at rest. Vzz is the tensor's principal value of largest size. A coupling is the size of eQVzz/h, for the isotope's tabulated quadrupole moment Q (Stone, IAEA, INDC(NDS)-0833, 2021). A site's number counts its element's sites in the structure's order.", "The gradients are those of the magnetic state, whose order, uneven filling of the orbitals or slight distortion can give a site a gradient or an asymmetry that the structure's symmetry forbids. Where it makes a site's atoms differ, the largest is given. An NQR line leaves out the hyperfine field of that order, which would split it.", "The remaining notes are on the crystal's structure and ground state.", "r²SCAN can give a metal moments that are too large, or that the real one lacks, and can choose the wrong order."], "caution": "Some of these results are doubtful; see the notes after them.", "values": {"sites": {"Cs": {"Vzz_1e21_V_per_m2": 9.87, "asymmetry": 0.01, "isotope": "133Cs", "quadrupole_coupling_size_MHz": 0.819, "highest_NQR_line_MHz": 0.175}, "K": {"Vzz_1e21_V_per_m2": 1.76, "asymmetry": 0.15, "Vzz_axis": "at 62° to its shortest bond (to O)", "isotope": "39K", "quadrupole_coupling_size_MHz": 2.56, "highest_NQR_line_MHz": 1.28}, "C": {"Vzz_1e21_V_per_m2": 2.99, "asymmetry": 0.01}, "O1": {"Vzz_1e21_V_per_m2": 9.39, "asymmetry": 0.31, "isotope": "17O", "quadrupole_coupling_size_MHz": 5.81, "highest_NQR_line_MHz": 1.71}, "O2": {"Vzz_1e21_V_per_m2": 9.55, "asymmetry": 0.31, "isotope": "17O", "quadrupole_coupling_size_MHz": 5.91, "highest_NQR_line_MHz": 1.74}}}, "structure": {"cell": {"a": 10.703, "b": 6.035, "c": 7.19, "beta": 120.7}, "sites": [["Cs", "4i", 0.2155, 0, 0.6711], ["K", "2a", 0, 0, 0], ["C", "4i", 0.4229, 0, 0.2385], ["O", "4i", 0.2938, 0, 0.2062], ["O", "8j", 0.0129, 0.3162, 0.7476]], "relaxed_in": "r²SCAN", "starting_structure": "a calculated one from the Alexandria database"}, "ground_state": {"method": "r²SCAN", "program": "dft", "energy_above_hull_meV_per_atom": 17, "magnetic_order": "ferromagnetic", "kind_of_order_is_decided_in_this_method": false}, "notes_on_the_results": {"notes": ["At Cs, C, O1 and O2, a coarser mesh of k-points may change the gradient by up to a quarter, or by 0.04 × 10²¹ V/m² where it is small.", "The remaining notes are on the crystal's structure and ground state.", "The magnetic order is undecided, since a rougher run with opposed spins, which are slight within the atomic spheres, ended near or below parallel spins and wasn't followed up.", "The ground state's Fermi level lies less than 0.1 eV above a gap of about 0.6 eV, with 1 electron between them for every 11 atoms, and about 0.1 eV below a gap of about 5.0 eV, with 1 hole between them for every 11 atoms. The crystal's carriers and moments are those of holes in its anions' p bands. A functional without exact exchange spreads such holes too far, and so can a hybrid on the same symmetric structure. A real crystal would probably trap them, on single anions or in bonds between two, and not be a magnetic metal."]}, "run_times": {"this_property": ["r²SCAN single point with electric field gradients, 2 runs (11 atoms, spin-polarised): 41 s (448 k-points) and 84 s (972 k-points) on 16 vCPUs (Intel Xeon)."]}}